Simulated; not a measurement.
{"formula": "Hf4CuGa3", "space_group": "Pmm2", "property": "electric field gradients and quadrupole couplings", "method": {"name": "r²SCAN", "program": "dft", "known_error": "In our tests on 74 crystals, 83 quadrupole couplings of various elements lay typically 10% from the measured ones, and within 25% four times in five, though small ones can be far off."}, "notes": ["The gradients are for atoms at rest. Vzz is the tensor's principal value of largest size. A coupling is the size of eQVzz/h, for the isotope's tabulated quadrupole moment Q (Stone, IAEA, INDC(NDS)-0833, 2021). A site's number counts its element's sites in the structure's order.", "Spin–orbit coupling is left out, which can move the gradients at and beside Hf. In our tests it moved some heavy elements' by next to nothing, and Bi's in Bi₂Se₃ by over half."], "caution": "Some of these results are doubtful; see the notes after them.", "structure": {"cell": {"a": 3.807, "b": 3.782, "c": 10.09}, "sites": [["Hf", "1a", 0, 0, 0], ["Hf", "1b", 0, 0.5, 0.2957], ["Hf", "1c", 0.5, 0, 0.5043], ["Hf", "1d", 0.5, 0.5, 0.7925], ["Cu", "1a", 0, 0, 0.7281], ["Ga", "1b", 0, 0.5, 0.5721], ["Ga", "1c", 0.5, 0, 0.2286], ["Ga", "1d", 0.5, 0.5, 0.0684]], "relaxed_in": "r²SCAN", "starting_structure": "a calculated one from the Alexandria database"}, "values": {"sites": {"Hf1": {"Vzz_1e21_V_per_m2": -6.78, "asymmetry": 0.29, "isotope": "177Hf", "quadrupole_coupling_size_MHz": 553, "highest_NQR_line_MHz": 117}, "Hf2": {"Vzz_1e21_V_per_m2": -4.75, "asymmetry": 0.33, "isotope": "177Hf", "quadrupole_coupling_size_MHz": 387, "highest_NQR_line_MHz": 82.0}, "Hf3": {"Vzz_1e21_V_per_m2": -3.38, "asymmetry": 0.45, "isotope": "177Hf", "quadrupole_coupling_size_MHz": 276, "highest_NQR_line_MHz": 57.8}, "Hf4": {"Vzz_1e21_V_per_m2": 1.58, "asymmetry": 0.94, "isotope": "177Hf", "quadrupole_coupling_size_MHz": 129, "highest_NQR_line_MHz": 25.0}, "Cu": {"Vzz_1e21_V_per_m2": -1.59, "asymmetry": 0.66, "Vzz_axis": "along c (towards a neighbouring Hf)", "isotope": "63Cu", "quadrupole_coupling_size_MHz": 8.45, "highest_NQR_line_MHz": 4.52}, "Ga1": {"Vzz_1e21_V_per_m2": -1.43, "asymmetry": 0.7, "isotope": "69Ga", "quadrupole_coupling_size_MHz": 5.91, "highest_NQR_line_MHz": 3.18}, "Ga2": {"Vzz_1e21_V_per_m2": -2.63, "asymmetry": 0.53, "isotope": "69Ga", "quadrupole_coupling_size_MHz": 10.9, "highest_NQR_line_MHz": 5.69}, "Ga3": {"Vzz_1e21_V_per_m2": -2.27, "asymmetry": 0.91, "isotope": "69Ga", "quadrupole_coupling_size_MHz": 9.38, "highest_NQR_line_MHz": 5.3}}}, "ground_state": {"method": "r²SCAN", "program": "dft", "energy_above_hull_meV_per_atom": 47, "magnetic_order": "none"}, "notes_on_the_results": {"notes": ["By Löwdin's projections, Cu's d orbitals hold 9.59 electrons, and dxy + dx²−y² − (dxz + dyz)/2 − dz² is +0.02, with z along the axis of Vzz. These counts move charge from anions to cations, so they compare only between sites with like neighbours, and to about 0.03 electron. A positive imbalance makes Vzz more positive, but uneven p orbitals, which aren't counted, often outweigh it.", "At Hf1, Hf2, Hf3, Hf4, Ga1, Ga2 and Ga3, a coarser mesh of k-points may change the gradient by up to a quarter, or by 0.04 × 10²¹ V/m² where it is small.", "Where the asymmetry is near 1, Vzz's sign and axis say little."]}, "run_times": {"this_property": ["r²SCAN single point with electric field gradients, 2 runs (8 atoms): 32 s (1,300 k-points) and 69 s (2,700 k-points) on 16 vCPUs (AMD EPYC).", "r²SCAN single point (8 atoms, 616 k-points): 71 s on 4 vCPUs (AMD EPYC).", "Together these used 32 vCPU-minutes."]}}